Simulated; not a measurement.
{"step": "CN* → C* + N*", "face": "Ni₂Al₃(10-11)", "about": "Part of a network of reactions for the thermal atomic layer deposition of Ni2Al3 on itself. The slab was cut from the crystal at rev-vdW-DF2's lattice (a = 4.023, c = 4.895 Å), and is 8.5 Å thick, with its lowest 56% of atoms held and Al outermost. In rev-vdW-DF2 it had the lowest surface energy of 27 endings of 9 low-index faces that aren't polar, each in its smallest cell, at chemical potentials midway between those of the film's equilibria with its two neighbouring solids. In rev-vdW-DF2's tests of this slab with Cl, CO and an adatom, a finer k-mesh than the energies' moved an energy of adsorption by up to 0.01 eV (0.9%), a wider cell (where the site was the same) by 0.01 eV (0.9%), and more held layers by 0.04 eV (2.9%), where the percentages are of those energies' mean size.", "method": "Plane-wave PAW DFT in our DFT code. rev-vdW-DF2 made the structures and vibrations, from starts that learned potentials proposed, and r²SCAN+rVV10, optB88-vdW and RPBE are single points on those structures. optB88-vdW is close kin to rev-vdW-DF2, so their agreement shows little, and RPBE has no dispersion, so it binds large fragments too weakly. A star marks what is adsorbed. Each fragment is alone in its cell on a clean face, where a film that grows is crowded and rough. Energies are electronic, with no zero-point energy unless they say so. The slab is Al60Ni30, with its lowest 50 atoms held, in a cell of 1.21 nm² by 22.5 Å, with a dipole correction. Its k-mesh is 2×2 shifted for structures and 3×3 for energies, which are extrapolated from a Gaussian smearing of 0.2 eV. Each energy had a search for lower electronic states. rev-vdW-DF2's also tested for a magnet, and the other methods have spin only where it found one. Wavenumbers are with the slab held still, so by the reduced mass the stretch of a bond to one of its atoms is too low, by up to about half where that atom is much the lighter. Reactants and products are each at their lowest found, and apart, from runs that aren't among those timed here. Atoms count as bonded within 1.22 times the sum of their covalent radii plus 0.1 Å, and hollows of different stacking aren't told apart.", "search": "The learned potential PET-MAD began 18 scans and 40 guesses with the bonds half made, and refined the lowest, which it also tried at 24 other places. Another learned potential climbed from 32 copies of the lowest tops. DFT tried 2 of the lowest paths, and a lower one may exist. Moves between sites and conformers are taken to be faster than the step. One calculator jumped between all these structures, which is the likely cause of any warning on its trajectory's energy.", "known_errors": ["Against 15 barriers of small molecules on Ru, Rh, Ir and NiAl, derived from measurements (three are those of functionals that match molecular beams, one of them RPBE), the mean absolute error was 0.41 eV (46% of the mean size) in rev-vdW-DF2, 0.50 (55%) in r²SCAN+rVV10, 0.35 (39%) in optB88-vdW and 0.16 (18%) in RPBE. On average rev-vdW-DF2 put the 7 from the gas 0.56 eV (77%) too low, the 5 splittings on the surface 0.29 eV (31%) too low and the 3 recombinations 0.28 eV (22%) too high. In rev-vdW-DF2, 29 differences between them of over 0.2 eV (0.87 on average) were 58% off, and 86% had the right sign. So rev-vdW-DF2 missed our pass mark (0.2 eV and 25%, with differences under 50% off and 85% right in sign). RPBE met it. Trends between faces are barely tested. No measured case had a halogen, a precursor or a large ligand, or was on Mo or a silicide.", "A random 162 steps were searched again on PET-MAD alone, about three times as hard and from another seed. In rev-vdW-DF2 its top was over 0.1 eV lower (about 14% of a typical barrier) in 24, and that much higher in 11. Only 10 of the lower ones were converged saddles that lead to the products, and those were at most 0.5 eV lower.", "As a test of the program alone, VASP made r²SCAN+rVV10 single points on the same structures for 1099 steps of smaller fragments without spin. Its barriers differed from our DFT code's by a mean 0.004 eV (0.6% of their mean size), and by at most 0.03."], "outcome": "The top is a saddle that was converged on DFT's forces, with a negative curvature along its mode. DFT relaxations from its two sides gave the structures before and after it. Those could stop at 0.05 eV/Å, so either may be a shelf and no true minimum.", "top_above_the_reactants_eV": {"rev-vdW-DF2": 1.72, "r²SCAN+rVV10": 1.75, "optB88-vdW": 1.75, "RPBE": 1.64, "range": "0.11 eV, 6% of their mean size (0.03 eV without RPBE)"}, "reaction_energy_eV": {"rev-vdW-DF2": -1.85, "r²SCAN+rVV10": -2.26, "optB88-vdW": -1.89, "RPBE": -1.8, "range": "0.46 eV, 24% of their mean size (0.41 eV without RPBE)", "signs": "agree"}, "rates": {"about": "By transition-state theory, at kT/h over the highest in free energy of the top and the two sides, with no tunnelling, diffusion or count of equivalent paths. Where two fragments meet, a constant is per site, and is to be multiplied by both coverages. The adsorbate's atoms vibrate harmonically on a rigid slab, with imaginary modes and those under 50 cm⁻¹ raised to that, which understates the entropy of what is loosely bound.", "°C": [200, 300, 400], "forward": {"rev-vdW-DF2_zero_point_change_to_the_top_eV": -0.06, "rev-vdW-DF2_prefactor_over_the_top_at_300_°C_per_s": "6.9e+12", "log10_rate_constant_per_s": {"rev-vdW-DF2": [-4.9, -1.8, 0.4], "r²SCAN+rVV10": [-5.2, -2.0, 0.2], "optB88-vdW": [-5.2, -2.0, 0.2], "RPBE": [-4.1, -1.1, 1.0], "range": [1.1, 0.9, 0.8], "range_without_RPBE": [0.3, 0.2, 0.2]}}, "backward": {"rev-vdW-DF2_zero_point_change_to_the_top_eV": -0.03, "rev-vdW-DF2_prefactor_over_the_top_at_300_°C_per_s": "8.4e+12", "log10_rate_constant_per_s": {"rev-vdW-DF2": [-24.8, -18.2, -13.5], "r²SCAN+rVV10": [-29.5, -22.0, -16.8], "optB88-vdW": [-25.5, -18.8, -14.1], "RPBE": [-23.4, -17.0, -12.6], "range": [6.1, 5.0, 4.2], "range_without_RPBE": [4.7, 3.8, 3.3]}}}, "in_rev-vdW-DF2": {"apart": {"CN*": "C to 2 Al; N to 2 Al", "C*": "C to 4 Al", "N*": "N to 4 Al"}, "along_the_path": {"before": {"eV_against_the_top_on_the_structures_mesh": -0.99, "parting_C1–N2_Å": 1.37, "bonded": "C to 4 Al and 1 Ni; N to 2 Al"}, "top": {"eV_against_the_top_on_the_structures_mesh": 0.0, "parting_C1–N2_Å": 2.01, "bonded": "C to 4 Al and 1 Ni; N to 2 Al"}, "after": {"eV_against_the_top_on_the_structures_mesh": -3.0, "parting_C1–N2_Å": 2.94, "bonded": "C to 4 Al and 1 Ni; N to 4 Al"}}, "at_the_top": {"bonds_to_the_slab_Å": {"C1–Al(s)": [1.98, 2.03, 2.08, 2.17], "C1–Ni(s)": [2.09], "N2–Al(s)": [1.83, 1.84]}, "bader_charge_e": -3.67, "bader_charges_e": {"C1": -2.04, "N2": -1.63}, "work_function_eV": {"clean": 3.87, "with_it": 4.21}, "d_band_centre_of_the_bonded_atoms_when_clean_eV": -2.16, "largest_move_of_a_slab_atom_Å": 0.37, "wavenumbers_cm-1": "392i 370 473 512 544 615", "structure_Å": "C1 0.00 0.00 0.61; N2 -0.50 1.87 1.13; Ni(s) -0.13 -0.04 -1.48; Al(s) 0.98 1.75 0.03; Al(s) -1.11 -1.63 0.13; Al(s) -1.78 1.12 0.07; Al(s) 1.68 -0.94 0.13"}}, "run_times": ["a search for a fragment's poses with the learned potential PET-MAD (92 atoms): 115 s on 16 vCPUs (Intel Xeon).", "a search for a step's saddles with the learned potential PET-MAD (92 atoms): 847 s on 16 vCPUs (Intel Xeon).", "rev-vdW-DF2 search for a saddle and its ends in our DFT code, with the learned potential PET-MAD choosing the steps (92 atoms): 479 s on 16 vCPUs (AMD EPYC).", "rev-vdW-DF2 relaxation of a slab in our DFT code (90 atoms): 31 s on 16 vCPUs (AMD EPYC).", "rev-vdW-DF2 single point on a slab in our DFT code, with a search for lower electronic states, 3 runs (90 to 92 atoms): 27 to 251 s each on 16 vCPUs (AMD EPYC, Intel Xeon).", "r²SCAN+rVV10 single point on a slab in our DFT code, with a search for lower electronic states, 2 runs (90 to 92 atoms): 111 to 115 s each on 16 vCPUs (AMD EPYC).", "optB88-vdW single point on a slab in our DFT code, with a search for lower electronic states, 2 runs (90 to 92 atoms): 38 to 140 s each on 16 vCPUs (AMD EPYC, Intel Xeon).", "RPBE single point on a slab in our DFT code, with a search for lower electronic states, 2 runs (90 to 92 atoms): 31 to 39 s each on 16 vCPUs (AMD EPYC).", "searches for saddles and their ends with a learned potential, and not DFT (92 atoms): 19 s on one shared H100.", "rev-vdW-DF2 force constants of an adsorbate by finite differences in our DFT code (92 atoms): 162 s on 16 vCPUs (AMD EPYC)."]}